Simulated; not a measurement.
{"formula": "Sc4CuZn", "space_group": "P4/mmm", "property": "orbital make-up of the electronic states", "method": {"name": "r²SCAN, with Löwdin's projections of the states", "program": "our DFT code", "known_error": "In our tests on 61 crystals, our DFT code and VASP agreed within 0.05 eV on a centre and 1 point on a share nine times in ten, but another choice of orbitals often changes a share by 10 to 60% of itself, and typically moves a centre by 0.1 eV, or by 0.3 for an early metal's d and 0.7 for a metal's p."}, "notes": ["Our DFT code projects the states on free atoms' orbitals, made orthogonal by Löwdin's method, and our own script averages over energy, so counts and shares are approximate.", "A shell's centre is the mean energy of the middle 80% of its filled states, over all its element's atoms, and its marks are the means around their 10% and 90% points. Its count includes its share of the bonds, so a formally empty shell has one too.", "In our tests against measurement (in arXiv:1505.05245 and arXiv:2007.11150), r²SCAN put the d states of Zn and Cd 1.6 to 3.2 eV too high.", "Energies are from the Fermi level, and states are counted down to −12 eV, or −17 for Sc 3d and Zn 3d. A shell may have gaps between its marks, so its centre is a mean and needn't be a level. Weight in a distant band can pull a mark far out, and the centre too.", "Densities of states are of both spins, and are converged to about 5%, except beside narrow peaks and in dips. Those at the Fermi level are averaged over about 0.1 eV, so beside a steep edge they take in its tail.", "The rest of the states lies in shells that aren't named, such as most elements' outer s, or in no orbital, as between the atoms. Most metals' empty p shells aren't projected on, so their neighbours' counts and shares take in part of that weight.", "The d shell of Sc is wide enough to take in part of the neighbours' states, so its weight in the filled states and at the Fermi level can be too high.", "The remaining notes are on the crystal's structure and ground state.", "r²SCAN can give a metal moments that are too large, or that the real one lacks, and can choose the wrong order."], "caution": "The crystal's structure or ground state is in some doubt; see the notes after the results.", "structure": {"cell": {"a": 3.271, "c": 11.327}, "sites": [["Sc", "2g", 0, 0, 0.3471], ["Sc", "2h", 0.5, 0.5, 0.1411], ["Cu", "1a", 0, 0, 0], ["Zn", "1d", 0.5, 0.5, 0.5]], "relaxed_in": "r²SCAN", "starting_structure": "a calculated one from the Alexandria database"}, "values": {"filled_shells": {"Sc 3d": {"electrons_per_atom": 2.0, "centre_eV": -1.17, "lower_mark_eV": -3.5, "upper_mark_eV": -0.2}, "Cu 3d": {"electrons_per_atom": 9.7, "centre_eV": -3.35, "lower_mark_eV": -3.7, "upper_mark_eV": -2.8}, "Zn 3d": {"electrons_per_atom": 9.9, "centre_eV": -7.21, "lower_mark_eV": -7.3, "upper_mark_eV": -7.1}}, "states_at_the_fermi_level_per_eV_per_atom": 0.82, "mean_states_per_eV_per_atom_in_ranges_from_the_fermi_level": {"−1.5 to 0 eV": 0.85, "−0.3 to 0 eV": 0.99, "0 to 0.3 eV": 0.8, "0 to 1.5 eV": 0.99}, "shares_at_the_fermi_level_percent": {"Sc 3d": 78, "Cu 3d": 2, "the rest": 19}, "states_at_the_fermi_level_per_eV_per_atom_of_its_element": {"Sc 3d": 0.95, "Cu 3d": 0.12, "Zn 3d": 0.014}}, "ground_state": {"method": "r²SCAN", "program": "our DFT code", "energy_above_hull_meV_per_atom": 59, "magnetic_order": "ferromagnetic", "kind_of_order_is_decided_in_this_method": false}, "notes_on_the_results": {"notes": ["Within 1.5 eV of the Fermi level the density of states, per eV and atom and averaged over about 0.1 eV, is highest (1.22) at +0.75 eV. Within 1.5 eV of the Fermi level it is lowest (0.60) at the lower end of that range.", "The remaining notes are on the crystal's structure and ground state.", "The magnetic order is undecided, since the lowest states are too close to rank with confidence."]}, "run_times": {"this_property": ["Our DFT code, r²SCAN single point with density of states, 2 runs (6 atoms, 2,400-point k-mesh for the density of states, spin-polarised): 26 s (484 k-points) and 46 s (1,280 k-points) on 16 vCPUs (AMD EPYC)."]}}